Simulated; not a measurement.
{"material": "amorphous SiO₂/largely crystalline HfO₂ with an oxide layer of Mo", "family": "dipole layers between amorphous silica and largely crystalline hafnia", "design": {"dopant": "Mo", "codopant": null, "share": 50}, "added_cations_1e14_per_cm2": {"Mo": 7.26}, "method": "Learned potentials made this structure. NEP89 quenched the two films, and PET-MAD relaxed them, and then, with every mass set to 25 u, melted the middle of the stack at 5000 K, held it at 3200 K for 4.5 ps, cooled it to 1400 K in 9 ps and then to 100 K, and relaxed it. r²SCAN at 500 eV (PAW, Γ point, dipole correction) then relaxed it for up to 12 steps, towards 0.12 eV/Å. Atoms tagged 0 stayed where the potentials put them, and those tagged 2 moved as one body. The undoped stacks' and crystalline oxides' values were calculated beforehand in the DFT code, with the same PAW files. A threshold shift is the vacuum step of a blank, which is the same stack with a layer of HfO₂, less this stack's.", "check_against_measurements": "This method missed its check: for six elements, differences between mean shifts were 0.32 V off, where 0.25 was allowed and predicting no change gives 0.44. That supports a large change's direction, and not its size. The other quantities are unchecked. No measured shift was compared for Mo.", "limits": "There is no silicon channel, gate metal or fixed charge, and the layer was put at the interface by hand. The potentials have no explicit long-range electrostatics. PET-MAD's energies favour large dipoles more than r²SCAN's do, so it probably exaggerates differences between layers. The slab's free faces can set its gap. The melt's height is fixed by an assumed volume for each oxide, which the added thickness mostly repeats.", "note": "This is one small glass. Its step scatters from glass to glass by 0.6 to 1.2 V, depending on the layer, so only the mean of many is a prediction. A state's shares are as the DFT code divides it among the atoms, and another division would give other shares.", "zero_of_the_shifts": "The blank only adds HfO₂ to HfO₂, which should shift nothing, yet its vacuum step lies 0.26 ± 0.05 V from that of the stack with no layer, for an unknown cause. So the zero of these shifts is unsure by about that much, and those from the blank were mostly more negative than the measured ones. This layer's mean shift is negative from the blank and positive from the stack with no layer, so the calculation doesn't show which way it moves a threshold.", "threshold_shift_of_all_cells_V": {"mean": -0.252, "standard_error": 0.083, "cells": 124, "mean_from_the_stack_with_no_layer": 0.008}, "r2SCAN": {"vacuum_step_hafnia_less_silica_eV": -1.256, "slab_gap_eV": 2.215, "highest_filled_state_shares": {"Si": 0.0, "O": 0.93, "Hf": 0.07, "Mo": 0.0}, "lowest_empty_state_shares": {"Si": 0.0, "O": 0.36, "Hf": 0.05, "Mo": 0.59}, "threshold_shift_V": -0.827, "largest_force_left_eV_per_angstrom": 0.081, "dopants": {"Mo": {"effective_coordination_number": 3.98, "oxygen_bond_angstrom": 1.785, "share_of_its_oxygens_on_Si": 0.18, "share_of_its_oxygens_on_Hf": 0.53}}, "Si_O_Si_bridges": 45, "oxygens_on_one_Si": 6, "O_O_bonds": 0}, "structure_from_the_learned_potentials": {"cell_angstrom": [10.5, 10.5, 31.0], "elements": "Si Si Si O O Si O Si O O O O O Si O Si O Si O O O Si O O Si O O O O O Si Si Si O Si Si O Si O O O O Si O Si O O O O O Si Si O O O Si Si O O O Si O O Si O O O O O O O O Hf O O O Hf O O O O O O O O O O O Hf Hf O O O O Hf O Hf Hf Hf Hf Hf O O O O Hf O Hf O Hf Hf O O O O Hf O O Hf O Hf Hf Hf O O Hf Hf O Hf Hf O O O O Hf O O O O O O O O O Mo Mo O O O O O O O O O Mo Mo O O O Mo O O O O O Mo O O O O Mo Mo O O O", "tags": "10000010011110101010001000001111110011000001101000111111111011110110100012221221221222211111122111212121121212221121112221122111221221211122122111111111111111111111111111111111", "positions_angstrom": [[4.728, 6.572, 11.755], [4.351, 6.326, 8.917], [2.448, 8.462, 8.068], [2.838, 4.144, 6.228], [7.627, 9.33, 5.37], [5.653, 1.527, 7.817], [5.194, 0.703, 9.08], [7.677, 0.293, 6.064], [6.146, 0.677, 6.498], [2.065, 8.129, 14.506], [7.886, 7.302, 12.698], [3.859, 6.266, 10.434], [5.547, 7.932, 11.599], [7.079, 5.138, 6.17], [9.393, 9.418, 12.698], [1.261, 4.443, 6.478], [4.765, 3.539, 10.772], [0.442, 7.311, 6.419], [4.243, 9.891, 11.008], [1.574, 8.473, 6.684], [0.241, 3.421, 5.676], [9.214, 2.897, 5.993], [8.467, 4.796, 12.046], [8.537, 1.519, 5.334], [8.112, 7.9, 6.0], [5.745, 7.101, 8.758], [7.882, 7.853, 7.621], [10.353, 6.924, 7.869], [10.407, 2.974, 10.108], [0.361, 0.368, 11.198], [0.15, 7.303, 9.431], [0.028, 9.292, 11.556], [7.54, 6.07, 11.688], [0.109, 5.813, 10.094], [7.291, 6.694, 8.61], [4.309, 4.074, 6.906], [6.742, 9.823, 12.6], [7.955, 8.862, 13.148], [3.362, 9.729, 8.416], [4.557, 2.524, 7.219], [8.149, 4.062, 5.609], [8.451, 0.153, 7.482], [8.473, 1.536, 8.351], [9.838, 8.357, 10.385], [3.824, 0.169, 9.685], [7.405, 5.312, 7.762], [1.517, 8.186, 9.358], [3.285, 7.091, 7.982], [7.002, 2.208, 8.42], [9.685, 7.836, 5.566], [5.218, 9.391, 12.186], [9.074, 3.557, 12.901], [7.84, 6.475, 10.119], [2.529, 1.284, 21.179], [8.977, 2.124, 12.14], [9.854, 1.629, 10.874], [1.51, 4.462, 12.514], [8.86, 1.001, 9.795], [0.177, 3.737, 13.04], [4.376, 4.826, 8.341], [2.064, 7.374, 13.043], [5.996, 5.568, 11.909], [1.232, 6.004, 12.92], [0.7, 4.335, 9.7], [0.984, 4.418, 8.097], [2.932, 1.436, 10.224], [4.63, 1.561, 12.531], [9.368, 2.627, 7.591], [1.367, 8.503, 12.089], [7.318, 6.586, 5.436], [1.026, 5.926, 5.84], [5.529, 4.662, 5.981], [1.368, 9.953, 21.489], [3.802, 6.361, 23.844], [6.289, 1.115, 25.603], [3.802, 9.86, 23.845], [7.017, 2.021, 18.192], [6.331, 6.361, 23.646], [1.084, 6.357, 23.667], [7.729, 4.533, 21.476], [6.288, 4.612, 25.6], [3.489, 1.107, 25.664], [5.133, 1.078, 21.962], [8.728, 8.109, 25.666], [1.043, 4.608, 25.623], [6.289, 8.118, 25.596], [9.058, 2.854, 23.852], [8.28, 3.464, 14.31], [6.795, 10.148, 21.526], [4.0, 8.071, 20.384], [5.297, 9.667, 20.045], [0.396, 3.123, 19.739], [2.432, 9.79, 16.635], [6.33, 9.868, 23.642], [2.34, 6.358, 25.246], [2.749, 6.48, 20.111], [1.389, 6.388, 21.581], [9.293, 4.714, 20.062], [10.176, 1.106, 24.146], [6.631, 2.756, 21.488], [7.581, 9.859, 25.231], [10.392, 8.137, 22.082], [1.085, 9.859, 23.666], [7.954, 9.004, 14.8], [2.459, 4.434, 21.531], [2.34, 2.857, 25.246], [0.994, 2.988, 16.736], [10.173, 4.606, 24.149], [8.096, 3.3, 19.234], [7.581, 6.359, 25.233], [2.34, 9.858, 25.247], [9.058, 9.857, 23.85], [4.327, 8.127, 18.209], [2.551, 4.513, 18.452], [6.333, 2.857, 23.644], [1.191, 2.769, 21.629], [6.594, 1.224, 19.996], [8.081, 6.582, 19.999], [7.581, 2.855, 25.232], [3.488, 8.108, 25.663], [4.92, 4.611, 24.127], [3.934, 4.762, 20.192], [6.547, 6.27, 21.552], [1.086, 2.852, 23.664], [3.804, 2.86, 23.848], [1.265, 9.266, 18.206], [4.299, 1.018, 19.983], [5.197, 4.654, 21.974], [4.919, 8.112, 24.125], [4.921, 1.11, 24.126], [10.026, 0.218, 15.219], [1.044, 8.11, 25.624], [8.727, 4.605, 25.664], [10.146, 5.096, 18.073], [10.174, 8.108, 24.148], [5.231, 7.971, 22.003], [2.946, 1.837, 18.51], [0.117, 1.059, 22.015], [1.045, 1.11, 25.623], [8.731, 1.105, 25.665], [4.961, 3.014, 19.924], [9.058, 6.358, 23.854], [3.487, 4.61, 25.661], [1.511, 7.312, 17.868], [1.299, 5.546, 17.548], [5.348, 9.413, 17.552], [5.535, 4.568, 14.422], [6.981, 8.91, 17.469], [0.195, 9.187, 19.974], [10.408, 4.557, 21.891], [4.268, 9.35, 13.491], [4.858, 9.575, 15.837], [2.692, 9.722, 19.69], [0.468, 0.714, 18.169], [6.374, 3.264, 16.792], [8.885, 9.926, 16.14], [1.266, 2.293, 18.253], [5.26, 6.309, 20.001], [9.884, 8.919, 17.203], [2.82, 3.638, 13.009], [3.661, 2.602, 11.611], [1.859, 4.241, 10.878], [2.393, 0.545, 14.277], [10.451, 6.555, 20.195], [5.231, 0.725, 17.967], [7.842, 8.114, 21.966], [6.912, 4.285, 15.352], [7.789, 1.235, 22.096], [3.588, 6.824, 12.865], [8.225, 9.438, 19.944], [8.112, 0.832, 17.031], [3.068, 9.659, 14.918], [9.103, 8.056, 20.611], [7.47, 5.786, 15.902], [1.471, 5.449, 15.878], [2.462, 8.232, 21.831]]}, "structure_after_r2SCAN": {"cell_angstrom": [10.5, 10.5, 31.0], "elements": "Si Si Si O O Si O Si O O O O O Si O Si O Si O O O Si O O Si O O O O O Si Si Si O Si Si O Si O O O O Si O Si O O O O O Si Si O O O Si Si O O O Si O O Si O O O O O O O O Hf O O O Hf O O O O O O O O O O O Hf Hf O O O O Hf O Hf Hf Hf Hf Hf O O O O Hf O Hf O Hf Hf O O O O Hf O O Hf O Hf Hf Hf O O Hf Hf O Hf Hf O O O O Hf O O O O O O O O O Mo Mo O O O O O O O O O Mo Mo O O O Mo O O O O O Mo O O O O Mo Mo O O O", "tags": "10000010011110101010001000001111110011000001101000111111111011110110100012221221221222211111122111212121121212221121112221122111221221211122122111111111111111111111111111111111", "positions_angstrom": [[4.804, 6.57, 11.761], [4.351, 6.326, 8.917], [2.448, 8.462, 8.068], [2.838, 4.144, 6.228], [7.627, 9.33, 5.37], [5.653, 1.527, 7.817], [5.22, 0.677, 9.068], [7.677, 0.293, 6.064], [6.146, 0.677, 6.498], [2.128, 8.131, 14.49], [7.98, 7.267, 12.696], [3.913, 6.259, 10.452], [5.637, 7.919, 11.583], [7.079, 5.138, 6.17], [9.481, 9.401, 12.72], [1.261, 4.443, 6.478], [4.883, 3.485, 10.73], [0.442, 7.311, 6.419], [4.338, 9.862, 11.005], [1.574, 8.473, 6.684], [0.241, 3.421, 5.676], [9.214, 2.897, 5.993], [8.533, 4.77, 12.034], [8.537, 1.519, 5.334], [8.112, 7.9, 6.0], [5.745, 7.101, 8.758], [7.882, 7.853, 7.621], [10.353, 6.924, 7.869], [10.458, 2.965, 10.113], [0.394, 0.358, 11.167], [0.16, 7.294, 9.432], [0.083, 9.286, 11.548], [7.6, 6.042, 11.69], [0.127, 5.807, 10.099], [7.291, 6.694, 8.61], [4.309, 4.074, 6.906], [6.838, 9.782, 12.65], [8.057, 8.814, 13.179], [3.362, 9.729, 8.416], [4.557, 2.524, 7.219], [8.149, 4.062, 5.609], [8.451, 0.153, 7.482], [8.473, 1.536, 8.351], [9.862, 8.349, 10.395], [3.866, 0.139, 9.695], [7.405, 5.312, 7.762], [1.526, 8.175, 9.358], [3.285, 7.091, 7.982], [7.002, 2.208, 8.42], [9.685, 7.836, 5.566], [5.319, 9.373, 12.192], [9.175, 3.56, 12.901], [7.854, 6.459, 10.113], [2.872, 0.591, 21.276], [9.046, 2.117, 12.161], [9.887, 1.626, 10.87], [1.606, 4.484, 12.471], [8.866, 1.024, 9.802], [0.282, 3.74, 12.979], [4.376, 4.826, 8.341], [2.141, 7.401, 13.026], [6.053, 5.555, 11.96], [1.324, 6.02, 12.891], [0.724, 4.335, 9.697], [0.984, 4.418, 8.097], [2.986, 1.408, 10.248], [4.685, 1.538, 12.509], [9.368, 2.627, 7.591], [1.443, 8.519, 12.061], [7.318, 6.586, 5.436], [1.026, 5.926, 5.84], [5.529, 4.662, 5.981], [1.688, 9.245, 21.533], [4.154, 5.664, 23.894], [6.641, 0.418, 25.653], [4.154, 9.164, 23.896], [7.079, 1.577, 18.333], [6.683, 5.665, 23.697], [1.436, 5.66, 23.718], [8.104, 3.907, 21.69], [6.64, 3.916, 25.651], [3.841, 0.41, 25.714], [5.484, 0.449, 22.005], [9.081, 7.412, 25.717], [1.395, 3.911, 25.674], [6.641, 7.421, 25.647], [9.41, 2.157, 23.902], [8.473, 3.491, 14.356], [7.125, 9.466, 21.553], [4.326, 7.378, 20.4], [5.578, 9.003, 20.116], [0.649, 2.474, 19.838], [2.856, 9.207, 16.847], [6.683, 9.171, 23.693], [2.692, 5.661, 25.297], [3.103, 5.756, 20.145], [1.747, 5.667, 21.627], [9.594, 4.035, 20.22], [10.528, 0.409, 24.197], [7.054, 2.061, 21.516], [7.934, 9.162, 25.281], [10.73, 7.459, 22.13], [1.437, 9.162, 23.716], [8.107, 8.876, 14.83], [2.813, 3.703, 21.546], [2.692, 2.16, 25.297], [1.25, 2.286, 16.755], [10.525, 3.909, 24.199], [8.25, 2.628, 19.554], [7.933, 5.662, 25.284], [2.692, 9.162, 25.298], [9.41, 9.16, 23.9], [4.687, 7.464, 18.234], [2.647, 3.85, 18.471], [6.685, 2.16, 23.694], [1.524, 2.061, 21.688], [6.902, 0.503, 20.048], [8.4, 5.888, 20.078], [7.933, 2.158, 25.283], [3.841, 7.411, 25.713], [5.272, 3.914, 24.178], [4.299, 4.063, 20.233], [6.883, 5.597, 21.605], [1.438, 2.156, 23.715], [4.156, 2.163, 23.898], [1.503, 8.663, 18.24], [4.597, 0.334, 20.058], [5.526, 3.939, 21.974], [5.271, 7.415, 24.175], [5.273, 0.414, 24.177], [10.223, 0.041, 15.323], [1.396, 7.413, 25.674], [9.079, 3.908, 25.715], [10.285, 4.399, 18.157], [10.526, 7.412, 24.199], [5.565, 7.275, 22.034], [3.249, 1.271, 18.632], [0.457, 0.356, 22.063], [1.397, 0.413, 25.674], [9.083, 0.408, 25.716], [5.365, 2.354, 19.77], [9.411, 5.661, 23.905], [3.84, 3.913, 25.712], [1.662, 6.692, 17.926], [1.409, 4.927, 17.61], [5.623, 8.801, 17.551], [5.766, 4.55, 14.746], [7.27, 8.384, 17.484], [0.488, 8.486, 20.025], [10.777, 3.869, 21.991], [4.361, 9.361, 13.493], [5.175, 8.963, 15.805], [2.986, 9.055, 19.744], [0.818, 0.131, 18.356], [6.764, 2.978, 16.934], [9.128, 9.642, 16.205], [1.577, 1.74, 18.319], [5.604, 5.613, 20.036], [10.178, 8.534, 17.126], [2.932, 3.681, 12.953], [3.751, 2.598, 11.584], [1.924, 4.257, 10.832], [2.831, 0.491, 14.882], [10.788, 5.836, 20.279], [5.463, 0.098, 18.011], [8.192, 7.423, 22.066], [7.185, 4.167, 15.578], [8.155, 0.531, 22.135], [3.672, 6.854, 12.872], [8.519, 8.727, 20.006], [8.289, 0.414, 17.201], [3.361, 9.424, 15.09], [9.422, 7.368, 20.684], [7.758, 5.611, 16.242], [1.521, 4.822, 15.936], [2.793, 7.52, 21.853]]}, "run_times": ["melt and quench of 2 cells with the learned potential PET-MAD, 64 runs (176 atoms): 2,245 to 7,920 s each on 4 vCPUs (AMD EPYC, Intel Xeon).", "r²SCAN relaxation, 128 runs (176 atoms): 134 to 1,519 s each on 16 vCPUs (AMD EPYC, Intel Xeon).", "HSE06 single point, 4 runs (176 atoms): 613 to 1,022 s each on 16 vCPUs (AMD EPYC, Intel Xeon)."]}